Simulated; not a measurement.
{"formula": "Zn3Ta2O8", "space_group": "C2/c", "property": "surface energy and band edges", "of": {"face": "(1 1 -1)", "termination": "2 O, with Zn at 0.27 Å and ZnTaO at 1.24 Å beneath it as cut"}, "method": {"name": "r²SCAN on a slab, with HSE06 for the band edges that are marked so", "program": "dft", "known_error": "In our tests on ten faces, ionisation energies were on average 0.4 eV off in HSE06 and 0.8 in r²SCAN, and up to 1.1 and 1.7 too low (MgO), and seven faces' affinities 0.3 and 0.4 eV off on average, and up to 0.9 and 1.2; the surface energy is untested."}, "notes": ["The band edges are the crystal's own, and leave out the face's states in the gap.", "The cut isn't flat, but goes round some atoms.", "The cut breaks 10.8 Zn–O (1.95 to 2.04 Å) and 3.6 Ta–O (2.01 Å) bonds per nm², for the two new faces together.", "The slab is bare and stoichiometric. A learned potential (PET-OMat) chose its cut and starting positions, from which r²SCAN relaxed it, with its middle held. A reconstruction may have been missed.", "The values leave out spin–orbit coupling.", "The remaining notes are on the crystal's structure and ground state.", "In a wide-gap oxide of Ti, V, Nb, Ta, Mo or W, the gap in r²SCAN is typically 0 to 15% below the measured edge of absorption, by our tests."], "values": {"surface_energy_J_per_m2": 1.02, "ionisation_energy_eV": 7.89, "electron_affinity_eV": 3.63, "ionisation_energy_hse06_eV": 8.72, "electron_affinity_hse06_eV": 3.26, "gap_at_face_eV": 3.96, "filled_surface_states_above_valence_top_eV": 0.18, "empty_surface_states_below_conduction_bottom_eV": 0.12, "tensile_surface_stress_averaged_over_directions_N_per_m": 0.0, "outer_atoms_move_out_from_slab_middle_A": {"O": -0.03}}, "structure": {"cell": {"a": 8.865, "b": 8.411, "c": 9.504, "beta": 116.09}, "sites": [["Zn", "4e", 0, 0.2378, 0.25], ["Zn", "8f", 0.1579, 0.4778, 0.9954], ["Ta", "8f", 0.0813, 0.1424, 0.6272], ["O", "8f", 0.0401, 0.1014, 0.1045], ["O", "8f", 0.0547, 0.3639, 0.5905], ["O", "8f", 0.15, 0.1345, 0.8552], ["O", "8f", 0.1968, 0.3767, 0.3548]], "relaxed_in": "r²SCAN", "starting_structure": "a calculated one from the Materials Project", "slab": {"atoms": 78, "thickness_A": 17.1, "surface_cell": {"a": 6.11, "b": 9.52, "gamma": 73.4}}}, "ground_state": {"method": "r²SCAN", "program": "dft", "energy_above_hull_meV_per_atom": 0, "magnetic_order": "none"}, "run_times": {"this_property": ["The learned potential PET-OMat, first guess at the structure, which DFT may not use (26 atoms): 8 s on 4 vCPUs (Intel Xeon).", "The learned potential PET-OMat, screening and relaxations of candidate slabs, 4 runs: from 3.1 min (at most 128 atoms, 1 face) to 13 min (at most 128 atoms, 15 faces) on 16 vCPUs, summing to 24 min.", "r²SCAN relaxation in a fixed cell, 8 runs (cell with vacuum): from 91 s (52 atoms, 6 k-points, 5 steps) to 11 min (156 atoms, 4 k-points, 4 steps) on 16 vCPUs, summing to 34 min.", "r²SCAN single point, 12 runs: from 12 s (52 atoms, 4 k-points, cell with vacuum) to 7.3 min (156 atoms, 9 k-points, cell with vacuum) on 16 vCPUs, summing to 18 min.", "r²SCAN single point, 4 runs: from 12 s (26 atoms, 48 k-points) to 49 s (52 atoms, 4 k-points, cell with vacuum) on 4 vCPUs (AMD EPYC), summing to 1.7 min.", "r²SCAN single point with band energies, 4 runs (cell with vacuum): from 2.1 min (78 atoms, 12 k-points, bands at 17 k-points) to 19 min (156 atoms, 9 k-points, bands at 16 k-points) on 16 vCPUs (AMD EPYC), summing to 25 min.", "r²SCAN single point with band energies, 2 runs (26 atoms, bands at 1 k-point): 10 s (18 k-points) and 13 s (30 k-points) on 4 vCPUs (AMD EPYC).", "HSE06 single point with band energies (26 atoms, 18 k-points, bands at 2 k-points): 1.7 min on 16 vCPUs (AMD EPYC).", "HSE06 single point, 3 runs (52 atoms, 4 k-points, cell with vacuum): 11 to 16 min each on 16 vCPUs (AMD EPYC), summing to 40 min.", "HSE06 single point (104 atoms, 4 k-points, cell with vacuum): 2.5 h on 32 vCPUs (AMD EPYC).", "Together these used 118 vCPU-hours.", "These runs were for 4 cuts of its faces together."]}}